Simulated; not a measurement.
{"formula": "Fe2P2O7", "space_group": "P-1", "property": "a calculation that gave no result", "of": {"calculation": "a core-hole calculation", "settings": {"element": "O", "functional": "r2scan+u"}}, "method": {"name": "a core-hole calculation in r²SCAN+U, for the crystal as relaxed in r²SCAN+U (U = 2.5 eV on Fe)", "program": "dft"}, "notes": ["The remaining notes are on the crystal's structure and ground state.", "In our tests on oxides, the gap in r²SCAN with a U missed measured ones by 0.5 eV on average, and was about as often too wide as too narrow.", "r²SCAN+U can choose the wrong magnetic order, or give one to a crystal that really has none."], "structure": {"cell": {"a": 4.503, "b": 5.253, "c": 5.525, "alpha": 103.7, "beta": 97.93, "gamma": 99.09}, "sites": [["Fe", "2i", 0.4826, 0.318, 0.6991], ["P", "2i", 0.0914, 0.784, 0.7868], ["O", "1a", 0, 0, 0], ["O", "2i", 0.2126, 0.3812, 0.3698], ["O", "2i", 0.2757, 0.9351, 0.6355], ["O", "2i", 0.2786, 0.6223, 0.9195]], "relaxed_in": "r²SCAN+U (U = 2.5 eV on Fe)", "starting_structure": "a measured one from the Crystallography Open Database"}, "ground_state": {"method": "r²SCAN+U", "program": "dft", "energy_above_hull_meV_per_atom": 0, "magnetic_order": "antiferromagnetic"}, "notes_on_the_results": {"notes": ["The DFT code gave no binding energy, since with the hole the supercell's moments or occupations changed by more than it allows for a hole."]}, "run_times": {"this_calculation": ["r²SCAN+U single point (22 atoms, 32 k-points, spin-polarised): 10 s on 16 vCPUs (AMD EPYC).", "PBEsol+U DFPT permittivity and Born charges with their ground state (22 atoms, 40 k-points, spin-polarised): 3.8 min on 16 vCPUs (AMD EPYC).", "pydefect, image-charge correction: 2 s on 4 vCPUs (AMD EPYC).", "r²SCAN+U ΔSCF core-level binding energy from a ground state and a core-hole run (88 atoms, 8 k-points, spin-polarised): 7.3 min on 16 vCPUs (AMD EPYC).", "r²SCAN+U ΔSCF core-level binding energy from a ground state and a core-hole run, with its final state rejected (88 atoms, 8 k-points, spin-polarised): 8.4 min on 16 vCPUs (AMD EPYC).", "Together these used 5.2 vCPU-hours."]}}